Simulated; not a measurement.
{"material": "amorphous SiO₂/largely crystalline HfO₂ with an oxide layer of 75% Ca and 25% Zr", "family": "dipole layers between amorphous silica and largely crystalline hafnia", "design": {"dopant": "Ca", "codopant": "Zr", "share": 25}, "added_cations_1e14_per_cm2": {"Ca": 5.44, "Zr": 1.81}, "method": "Learned potentials made this structure. NEP89 quenched the two films, and PET-MAD relaxed them, and then, with every mass set to 25 u, melted the middle of the stack at 5000 K, held it at 3200 K for 4.5 ps, cooled it to 1400 K in 9 ps and then to 100 K, and relaxed it. r²SCAN at 500 eV (PAW, Γ point, dipole correction) then relaxed it for up to 12 steps, towards 0.12 eV/Å. Atoms tagged 0 stayed where the potentials put them, and those tagged 2 moved as one body. The undoped stacks' and crystalline oxides' values were calculated beforehand in the DFT code, with the same PAW files. A threshold shift is the vacuum step of a blank, which is the same stack with a layer of HfO₂, less this stack's.", "check_against_measurements": "This method missed its check: for six elements, differences between mean shifts were 0.32 V off, where 0.25 was allowed and predicting no change gives 0.44. That supports a large change's direction, and not its size. The other quantities are unchecked. No measured shift was compared for Ca. No measured shift was compared for Zr.", "limits": "There is no silicon channel, gate metal or fixed charge, and the layer was put at the interface by hand. The potentials have no explicit long-range electrostatics. PET-MAD's energies favour large dipoles more than r²SCAN's do, so it probably exaggerates differences between layers. The slab's free faces can set its gap. The melt's height is fixed by an assumed volume for each oxide, which the added thickness mostly repeats.", "note": "This is one small glass. Its step scatters from glass to glass by 0.6 to 1.2 V, depending on the layer, so only the mean of many is a prediction. A state's shares are as the DFT code divides it among the atoms, and another division would give other shares.", "zero_of_the_shifts": "The blank only adds HfO₂ to HfO₂, which should shift nothing, yet its vacuum step lies 0.26 ± 0.05 V from that of the stack with no layer, for an unknown cause. So the zero of these shifts is unsure by about that much, and those from the blank were mostly more negative than the measured ones.", "threshold_shift_of_all_cells_V": {"mean": -0.646, "standard_error": 0.07, "cells": 127, "mean_from_the_stack_with_no_layer": -0.382}, "r2SCAN": {"vacuum_step_hafnia_less_silica_eV": -0.611, "slab_gap_eV": 3.817, "highest_filled_state_shares": {"Si": 0.0, "O": 0.96, "Hf": 0.02, "Zr": 0.0, "Ca": 0.01}, "lowest_empty_state_shares": {"Si": 0.0, "O": 0.39, "Hf": 0.61, "Zr": 0.0, "Ca": 0.0}, "threshold_shift_V": -0.351, "largest_force_left_eV_per_angstrom": 0.108, "dopants": {"Ca": {"effective_coordination_number": 5.38, "oxygen_bond_angstrom": 2.408, "share_of_its_oxygens_on_Si": 0.43, "share_of_its_oxygens_on_Hf": 0.73}, "Zr": {"effective_coordination_number": 4.5, "oxygen_bond_angstrom": 2.056, "share_of_its_oxygens_on_Si": 0.1, "share_of_its_oxygens_on_Hf": 0.7}}, "Si_O_Si_bridges": 42, "oxygens_on_one_Si": 12, "O_O_bonds": 0}, "structure_from_the_learned_potentials": {"cell_angstrom": [10.5, 10.5, 29.0], "elements": "Si O Si O O Si Si O Si O O O O Si O Si O O O O Si O Si O O Si Si Si O O O O Si O O Si O O O Si O O O Si O Si O O O O O O O Si Si O O O O O O O Si Si Si O Si O O Si O O Hf Hf Hf Hf Hf O O O Hf Hf O Hf Hf O O O O O O Hf O O O O O O Hf Hf O Hf O O O O O O Hf O O O Hf O Hf O Hf Hf O O O O O Hf O Hf O O O O O Hf Hf O Hf Hf O O O O O O O O Zr O Zr Ca O Ca O O O O Ca Ca O Ca O O O Ca", "tags": "111100101001000000000101111000010101001010100010101100110001111111110011222122222111221121121212111112121112121222121121221212121221122121112122111111111111111111", "positions_angstrom": [[6.888, 4.742, 9.295], [2.799, 3.543, 9.991], [5.052, 10.341, 13.287], [4.268, 9.966, 14.665], [0.617, 8.298, 5.983], [5.634, 7.336, 8.663], [3.814, 4.691, 10.498], [6.863, 6.361, 9.113], [3.121, 7.213, 16.829], [8.092, 10.269, 8.059], [0.619, 5.64, 6.118], [5.184, 7.908, 10.143], [3.835, 1.949, 5.492], [0.667, 4.243, 6.948], [4.625, 6.351, 7.837], [8.202, 0.136, 6.464], [4.425, 3.103, 7.734], [7.179, 9.641, 5.653], [0.771, 4.534, 8.547], [8.822, 2.155, 8.693], [4.677, 1.736, 8.572], [5.362, 4.452, 9.893], [8.435, 2.931, 7.326], [2.257, 9.99, 10.194], [7.242, 3.917, 14.612], [5.531, 7.816, 11.765], [1.516, 2.672, 10.351], [1.352, 7.004, 6.579], [7.817, 1.752, 6.342], [5.42, 7.312, 5.491], [9.778, 3.491, 6.626], [10.272, 0.14, 10.635], [3.579, 0.453, 6.135], [8.95, 2.173, 12.102], [2.006, 3.444, 6.516], [3.11, 0.596, 11.017], [9.753, 10.49, 5.984], [1.272, 7.04, 8.212], [5.975, 9.26, 12.451], [5.799, 8.831, 6.057], [3.714, 10.448, 12.319], [2.869, 7.014, 6.03], [0.168, 3.431, 10.724], [7.788, 0.97, 9.107], [6.238, 1.427, 8.896], [0.658, 9.84, 6.48], [7.888, 4.139, 10.499], [2.009, 0.063, 5.926], [0.288, 6.231, 10.565], [0.725, 9.852, 8.089], [7.781, 0.45, 10.609], [8.802, 10.184, 12.93], [3.978, 0.544, 7.713], [3.627, 3.347, 6.338], [10.495, 6.146, 12.2], [1.245, 1.657, 9.115], [5.976, 8.555, 7.65], [4.214, 4.76, 5.739], [7.401, 4.099, 7.849], [1.417, 5.88, 12.904], [9.711, 7.419, 12.746], [4.12, 1.414, 10.072], [9.224, 3.634, 11.389], [1.322, 5.909, 9.37], [9.033, 0.552, 11.626], [4.251, 7.282, 12.601], [0.928, 0.095, 9.487], [9.43, 4.854, 12.422], [4.566, 9.791, 5.574], [4.319, 6.324, 6.234], [2.046, 1.738, 11.61], [2.873, 5.928, 9.949], [6.874, 4.464, 21.977], [9.462, 2.711, 23.076], [4.211, 9.713, 23.068], [7.542, 8.357, 16.457], [9.464, 9.711, 23.073], [8.315, 0.964, 23.501], [5.465, 6.212, 21.493], [2.744, 6.213, 21.688], [1.628, 4.464, 21.98], [4.992, 6.218, 19.336], [1.466, 4.401, 19.918], [0.572, 2.576, 19.379], [9.461, 6.21, 23.075], [5.506, 4.467, 23.452], [6.806, 7.762, 19.871], [6.805, 3.518, 17.532], [0.255, 7.966, 23.442], [4.207, 8.185, 19.51], [3.885, 1.96, 16.349], [1.628, 7.964, 21.972], [9.273, 8.36, 15.4], [8.314, 4.464, 23.504], [3.002, 8.84, 17.116], [0.254, 4.459, 23.45], [2.716, 7.071, 15.263], [1.659, 0.932, 19.862], [0.568, 2.308, 15.809], [2.624, 9.529, 19.048], [1.306, 2.78, 17.575], [6.877, 7.959, 21.974], [4.026, 4.598, 19.06], [2.741, 2.716, 21.692], [5.772, 8.998, 17.349], [9.478, 1.379, 19.094], [6.67, 4.876, 19.864], [0.216, 2.706, 21.494], [8.07, 8.261, 13.591], [7.996, 6.21, 21.682], [9.597, 7.57, 19.301], [5.462, 2.722, 21.492], [6.878, 0.964, 21.974], [2.741, 9.714, 21.68], [9.798, 9.662, 19.275], [5.504, 0.965, 23.441], [7.807, 1.829, 17.794], [5.938, 9.558, 19.237], [8.315, 7.957, 23.501], [9.676, 4.898, 18.885], [7.99, 2.716, 21.687], [3.064, 7.968, 23.499], [6.721, 0.966, 19.672], [4.212, 2.715, 23.078], [1.585, 7.99, 19.925], [1.625, 0.964, 21.974], [7.324, 6.442, 17.486], [3.064, 0.962, 23.5], [7.093, 6.832, 14.961], [0.213, 9.715, 21.488], [5.505, 7.964, 23.445], [3.26, 5.936, 13.653], [8.137, 6.101, 19.23], [3.064, 4.467, 23.509], [4.213, 6.214, 23.078], [0.744, 6.187, 19.268], [5.464, 9.71, 21.485], [4.064, 4.653, 12.092], [6.504, 0.974, 16.632], [1.302, 0.701, 15.088], [0.22, 6.209, 21.495], [0.736, 9.692, 18.021], [0.255, 0.959, 23.448], [7.987, 9.711, 21.692], [4.677, 0.168, 16.501], [6.873, 6.985, 12.148], [6.463, 5.057, 15.922], [3.114, 4.118, 16.807], [7.044, 9.507, 14.891], [3.164, 1.889, 14.114], [4.645, 4.969, 14.848], [1.893, 6.416, 17.63], [4.248, 0.259, 18.699], [9.093, 2.011, 16.232], [6.407, 4.819, 12.768], [0.9, 9.07, 15.663], [4.492, 6.445, 17.25], [5.028, 2.638, 19.25], [8.163, 9.619, 18.154], [1.782, 3.558, 14.914], [5.616, 1.325, 13.442], [7.565, 1.407, 14.518]]}, "structure_after_r2SCAN": {"cell_angstrom": [10.5, 10.5, 29.0], "elements": "Si O Si O O Si Si O Si O O O O Si O Si O O O O Si O Si O O Si Si Si O O O O Si O O Si O O O Si O O O Si O Si O O O O O O O Si Si O O O O O O O Si Si Si O Si O O Si O O Hf Hf Hf Hf Hf O O O Hf Hf O Hf Hf O O O O O O Hf O O O O O O Hf Hf O Hf O O O O O O Hf O O O Hf O Hf O Hf Hf O O O O O Hf O Hf O O O O O Hf Hf O Hf Hf O O O O O O O O Zr O Zr Ca O Ca O O O O Ca Ca O Ca O O O Ca", "tags": "111100101001000000000101111000010101001010100010101100110001111111110011222122222111221121121212111112121112121222121121221212121221122121112122111111111111111111", "positions_angstrom": [[6.887, 4.751, 9.299], [2.81, 3.526, 9.843], [5.064, 10.371, 13.246], [4.333, 9.994, 14.628], [0.617, 8.298, 5.983], [5.634, 7.336, 8.663], [3.772, 4.633, 10.517], [6.863, 6.361, 9.113], [3.29, 7.539, 16.515], [8.092, 10.269, 8.059], [0.619, 5.64, 6.118], [5.201, 7.954, 10.11], [3.835, 1.949, 5.492], [0.667, 4.243, 6.948], [4.625, 6.351, 7.837], [8.202, 0.136, 6.464], [4.425, 3.103, 7.734], [7.179, 9.641, 5.653], [0.771, 4.534, 8.547], [8.822, 2.155, 8.693], [4.677, 1.736, 8.572], [5.365, 4.493, 9.966], [8.435, 2.931, 7.326], [2.265, 10.031, 10.17], [7.364, 4.069, 14.364], [5.616, 7.794, 11.706], [1.511, 2.705, 10.268], [1.352, 7.004, 6.579], [7.817, 1.752, 6.342], [5.42, 7.312, 5.491], [9.778, 3.491, 6.626], [10.286, 0.191, 10.592], [3.579, 0.453, 6.135], [8.984, 2.257, 12.063], [2.006, 3.444, 6.516], [3.106, 0.636, 11.001], [9.753, 10.49, 5.984], [1.272, 7.04, 8.212], [5.93, 9.251, 12.413], [5.799, 8.831, 6.057], [3.725, 10.503, 12.295], [2.869, 7.014, 6.03], [0.195, 3.487, 10.705], [7.788, 0.97, 9.107], [6.238, 1.427, 8.896], [0.658, 9.84, 6.48], [7.917, 4.194, 10.484], [2.009, 0.063, 5.926], [0.206, 6.283, 10.462], [0.725, 9.852, 8.089], [7.796, 0.486, 10.618], [8.893, 10.31, 12.907], [3.978, 0.544, 7.713], [3.627, 3.347, 6.338], [10.507, 6.265, 12.095], [1.219, 1.683, 9.046], [5.976, 8.555, 7.65], [4.214, 4.76, 5.739], [7.401, 4.099, 7.849], [1.456, 6.043, 12.72], [9.792, 7.575, 12.625], [4.142, 1.44, 10.077], [9.254, 3.731, 11.372], [1.313, 5.912, 9.361], [9.08, 0.64, 11.584], [4.505, 6.913, 12.465], [0.941, 0.128, 9.457], [9.506, 4.947, 12.398], [4.566, 9.791, 5.574], [4.319, 6.324, 6.234], [2.039, 1.79, 11.538], [2.837, 5.899, 10.01], [7.185, 4.806, 21.699], [9.772, 3.053, 22.797], [4.522, 10.056, 22.79], [7.745, 8.595, 16.328], [9.774, 10.053, 22.795], [8.626, 1.307, 23.223], [5.776, 6.554, 21.214], [3.054, 6.555, 21.41], [1.938, 4.806, 21.701], [5.407, 6.686, 18.887], [1.788, 4.73, 19.613], [0.868, 2.907, 19.101], [9.772, 6.552, 22.797], [5.816, 4.809, 23.174], [7.117, 8.126, 19.619], [7.167, 3.752, 17.291], [0.566, 8.308, 23.163], [4.489, 8.527, 19.249], [4.15, 2.26, 16.099], [1.939, 8.306, 21.694], [9.465, 8.668, 15.288], [8.624, 4.806, 23.225], [3.169, 9.141, 16.871], [0.565, 4.802, 23.171], [2.847, 7.318, 14.973], [1.973, 1.292, 19.57], [0.787, 2.849, 15.448], [2.906, 9.869, 18.781], [1.487, 3.169, 17.239], [7.188, 8.301, 21.695], [4.466, 5.008, 18.708], [3.051, 3.058, 21.414], [6.016, 9.303, 17.181], [9.785, 1.692, 18.863], [7.034, 5.102, 19.646], [0.527, 3.048, 21.215], [8.158, 8.359, 13.47], [8.306, 6.552, 21.403], [9.864, 7.892, 18.988], [5.773, 3.064, 21.214], [7.189, 1.306, 21.696], [3.051, 10.057, 21.402], [10.085, 9.984, 19.039], [5.815, 1.308, 23.162], [8.159, 2.04, 17.53], [6.231, 9.944, 19.025], [8.625, 8.299, 23.223], [9.965, 5.226, 18.6], [8.301, 3.058, 21.409], [3.375, 8.31, 23.22], [7.042, 1.326, 19.42], [4.522, 3.058, 22.8], [1.844, 8.344, 19.636], [1.936, 1.306, 21.696], [7.284, 6.693, 17.468], [3.375, 1.304, 23.221], [7.399, 6.964, 14.88], [0.524, 10.057, 21.21], [5.816, 8.306, 23.166], [3.172, 5.823, 13.655], [8.436, 6.383, 19.065], [3.375, 4.809, 23.231], [4.524, 6.556, 22.799], [1.027, 6.52, 19.004], [5.774, 10.052, 21.207], [3.913, 4.378, 12.112], [6.805, 1.246, 16.38], [1.536, 1.268, 14.782], [0.531, 6.551, 21.216], [0.974, 10.074, 17.752], [0.565, 1.301, 23.169], [8.298, 10.053, 21.413], [4.959, 0.476, 16.277], [7.056, 7.107, 12.02], [6.679, 5.186, 15.75], [3.401, 4.442, 16.747], [7.119, 9.615, 14.757], [3.563, 2.4, 13.879], [4.838, 5.052, 14.768], [2.128, 6.694, 17.355], [4.537, 0.589, 18.428], [9.398, 2.293, 15.93], [6.252, 5.012, 12.671], [1.058, 9.59, 15.435], [4.69, 6.845, 16.901], [5.528, 3.117, 19.01], [8.421, 10.003, 17.932], [2.158, 4.168, 14.64], [5.683, 1.348, 13.381], [7.739, 1.599, 14.297]]}, "run_times": ["melt and quench of 2 cells with the learned potential PET-MAD, 64 runs (162 atoms): 1,955 to 5,903 s each on 4 vCPUs (AMD EPYC, Intel Xeon).", "r²SCAN relaxation, 127 runs (162 atoms): 81 to 926 s each on 16 vCPUs (AMD EPYC, Intel Xeon).", "HSE06 single point, 4 runs (162 atoms): 489 to 983 s each on 16 vCPUs (AMD EPYC, Intel Xeon)."]}